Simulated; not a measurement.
{"formula": "Cs2Cu3ZrF12", "space_group": "R-3m", "property": "phonon spectrum", "method": {"name": "harmonic phonons by finite displacements in r²SCAN", "program": "Our DFT code for the forces and phonopy 4.13 for the interpolation, with our own scripts for the force constants and sums", "known_error": "In our tests of r²SCAN, 11 of 136 crystals with a measured structure had an imaginary mode, and in 7 crystals whose lowest mode was at 20i to 73i cm⁻¹, VASP's lay within 9 cm⁻¹ of it."}, "notes": ["The force constants are from frozen waves at 6 distinct wavevectors, on a superlattice that is at least 14 Å across.", "Its magnetic state has less symmetry than its space group, as has any distortion that comes with it, which can split modes, and where it makes two kinds of one named point, the softer is listed.", "The LO–TO splitting is from Born charges and ε∞ found by perturbation theory in our DFT code with PBEsol+U, on the crystal as relaxed in PBEsol+U, with a U of 7 eV on Cu, so the longitudinal modes and the highest frequency are less sure than the rest.", "The optical frequencies at Γ are without the shift of the longitudinal modes.", "The zone's boundary is listed only where a wave doubles the cell.", "The forces are those of its calculated ferrimagnetic order at 0 K.", "The dispersion's lines are in the reciprocal axes of the conventional cell, and run from Γ up to the wave that doubles the primitive cell. A point with * is interpolated, which is least sure for the lowest branches, and can make a real mode imaginary. At ζ = 0 the longitudinal modes have their shift for that direction. The moments make some equivalent directions unlike. Each line is only one of those, and its indices don't say which.", "A negative frequency is an imaginary one.", "Wavevectors q are in the reciprocal axes of the conventional cell.", "The remaining notes are on the crystal's structure and ground state.", "r²SCAN can choose the wrong magnetic order, or give one to a crystal that really has none."], "caution": "Some of these results are doubtful; see the notes after them.", "values": {"has_imaginary_modes": true, "most_imaginary_frequency_cm-1": -26, "most_imaginary_at": "q = (0, 1/2, 1)", "highest_frequency_cm-1": 605, "optical_frequencies_at_gamma_cm-1": [38, 38, 38, 38, 39, 40, 52, 69, 70, 77, 79, 94, 94, 109, 109, 118, 123, 124, 127, 139, 154, 163, 166, 167, 200, 201, 204, 209, 215, 229, 230, 231, 231, 243, 268, 329, 349, 357, 390, 395, 457, 458, 493, 494, 494, 534, 546, 552, 555, 573, 577], "highest_longitudinal_frequency_at_gamma_cm-1": 602, "frequencies_at_zone_boundary_cm-1": {"q = (0, 1/2, 1)": [-26, -13, 32, 33, 37, 39, 43, 48, 53, 67, 75, 80, 85, 89, 94, 97, 112, 113, 119, 120, 134, 139, 147, 147, 152, 166, 168, 190, 200, 205, 223, 226, 228, 232, 234, 256, 258, 291, 315, 322, 338, 397, 437, 464, 469, 476, 476, 490, 507, 558, 567, 575, 589, 593], "q = (1/2, 0, 1/2)": [18, 29, 31, 34, 40, 43, 43, 49, 55, 56, 66, 72, 85, 91, 92, 104, 112, 119, 121, 123, 128, 135, 141, 152, 160, 167, 167, 170, 184, 211, 222, 228, 232, 236, 238, 250, 259, 291, 318, 322, 338, 396, 436, 465, 471, 472, 484, 496, 510, 546, 558, 578, 585, 604], "q = (0, 0, 3/2)": [28, 30, 31, 32, 32, 38, 45, 46, 49, 50, 54, 74, 77, 80, 80, 88, 118, 120, 121, 122, 122, 136, 137, 163, 166, 166, 199, 201, 212, 219, 220, 224, 224, 225, 226, 228, 251, 268, 327, 357, 360, 390, 395, 466, 467, 478, 480, 534, 546, 546, 558, 562, 573, 578]}, "dispersion_cm-1": {"(ζ, 0, 0)": {"ζ = 0": [0, 0, 0, 38, 38, 38, 39, 39, 52, 61, 70, 71, 77, 79, 94, 94, 109, 109, 118, 124, 127, 130, 139, 154, 163, 167, 170, 200, 204, 205, 209, 215, 229, 231, 231, 235, 243, 268, 329, 349, 357, 393, 401, 457, 458, 493, 494, 515, 543, 552, 555, 571, 577, 596], "ζ = 3/4*": [12, 28, 33, 35, 36, 42, 46, 49, 51, 53, 63, 74, 77, 83, 94, 99, 110, 115, 122, 124, 129, 135, 143, 145, 162, 165, 182, 187, 204, 214, 220, 222, 230, 231, 234, 245, 255, 268, 322, 341, 357, 393, 404, 460, 469, 490, 492, 502, 517, 552, 558, 578, 581, 590], "ζ = 3/2": [-26, -13, 32, 33, 37, 39, 43, 48, 53, 67, 75, 80, 85, 89, 94, 97, 112, 113, 119, 120, 134, 139, 147, 147, 152, 166, 168, 190, 200, 205, 223, 226, 228, 232, 234, 256, 258, 291, 315, 322, 338, 397, 437, 464, 469, 476, 476, 490, 507, 558, 567, 575, 589, 593]}, "(ζ, ζ, 0)": {"ζ = 0": [0, 0, 0, 38, 38, 38, 39, 40, 52, 61, 70, 70, 77, 79, 94, 94, 109, 109, 118, 124, 127, 129, 139, 153, 163, 167, 171, 200, 204, 205, 209, 215, 229, 231, 231, 234, 243, 268, 329, 349, 357, 395, 399, 457, 458, 493, 494, 514, 546, 552, 555, 571, 577, 594], "ζ = 1/3*": [-5, 28, 33, 36, 37, 42, 43, 48, 53, 58, 72, 79, 88, 93, 97, 99, 109, 119, 122, 124, 131, 133, 141, 143, 145, 162, 176, 187, 206, 212, 223, 228, 231, 232, 237, 242, 248, 312, 313, 324, 325, 388, 459, 463, 467, 471, 488, 498, 506, 510, 574, 588, 590, 597], "ζ = 1/2": [-26, -9, 31, 33, 37, 40, 44, 48, 52, 68, 75, 81, 84, 89, 93, 98, 112, 113, 120, 122, 134, 138, 145, 150, 152, 164, 170, 194, 201, 203, 223, 225, 229, 231, 236, 258, 258, 290, 313, 320, 332, 400, 424, 466, 470, 481, 481, 492, 509, 545, 570, 575, 594, 595]}, "(0, 0, ζ)": {"ζ = 0": [0, 0, 0, 38, 38, 38, 39, 39, 50, 52, 69, 70, 77, 79, 94, 95, 109, 109, 118, 123, 124, 127, 143, 163, 166, 167, 200, 201, 204, 205, 209, 229, 230, 231, 231, 243, 246, 269, 329, 357, 360, 390, 395, 457, 458, 494, 494, 534, 544, 546, 552, 555, 573, 577], "ζ = 3/4*": [21, 21, 33, 33, 35, 35, 41, 41, 52, 59, 60, 63, 73, 75, 93, 94, 109, 110, 121, 123, 133, 134, 134, 162, 166, 167, 199, 201, 207, 211, 213, 226, 228, 228, 230, 236, 250, 268, 328, 357, 360, 390, 395, 461, 461, 487, 488, 534, 545, 546, 555, 558, 573, 577], "ζ = 3/2": [28, 30, 31, 32, 32, 38, 45, 46, 49, 50, 54, 74, 77, 80, 80, 88, 118, 120, 121, 122, 122, 136, 137, 163, 166, 166, 199, 201, 212, 219, 220, 224, 224, 225, 226, 228, 251, 268, 327, 357, 360, 390, 395, 466, 467, 478, 480, 534, 546, 546, 558, 562, 573, 578]}}, "density_of_states": {"bin_width_cm-1": 40, "percent_of_modes": [10, 12, 12, 12, 6, 13, 4, 3, 4, 2, 1, 5, 6, 2, 7, 0], "percent_imaginary": 0.6}, "mean_frequency_cm-1": null, "zero_point_energy_meV_per_atom": null, "vibrational_entropy_J_per_K_mol_atoms": null, "isochoric_heat_capacity_J_per_K_mol_atoms": null}, "structure": {"cell": {"a": 7.138, "c": 20.57}, "sites": [["Cs", "6c", 0, 0, 0.396], ["Cu", "9d", 0.5, 0, 0.5], ["Zr", "3a", 0, 0, 0], ["F", "18h", 0.1299, 0.8701, 0.18], ["F", "18h", 0.1357, 0.8643, 0.9457]], "relaxed_in": "r²SCAN", "starting_structure": "a measured one from the Crystallography Open Database"}, "ground_state": {"method": "r²SCAN", "program": "our DFT code", "energy_above_hull_meV_per_atom": 3, "magnetic_order": "ferrimagnetic", "kind_of_order_is_decided_in_this_method": false}, "notes_on_the_results": {"notes": ["There are imaginary modes at 2 of the 6 wavevectors that were calculated. The lowest calculated mode is 26i cm⁻¹ at q = (0, 1/2, 1). It has 89% of its kinetic energy on F and 10% on Cu, and moves the atoms mostly perpendicular to c. F moves furthest. So the crystal would distort at 0 K, unless zero-point motion prevents it. Heat can make such a structure stable, which harmonic phonons can't show.", "The sums over the modes don't count as values, since they need every mode to be real. With every imaginary mode, which is 0.6% of all, taken as a real one of the same size, the sums over the zone give a mean frequency of 232 cm⁻¹, a zero-point energy of 43.1 meV per atom, and at 298 K an entropy of 33.1 and a heat capacity of 21.7 J/(K·mol of atoms). The lowest gap in the spectrum runs from 360 to 388 cm⁻¹.", "The remaining notes are on the crystal's structure and ground state.", "The magnetic order is undecided, since the lowest states are too close to rank with confidence.", "The gap depends on the order: in r²SCAN and on the same k-points, another state, with opposed spins and no net moment, has a gap that is 0.17 eV wider.", "A non-collinear magnetic order, of which none was calculated, is likely to be lower.", "In its magnetic order, a distortion shifts atoms by up to 0.02 Å, which is averaged out in the structure that is given.", "Without a U, the gap in r²SCAN of a compound with moments on an open d shell can be several times too narrow."]}, "run_times": {"this_property": ["Our DFT code, r²SCAN single point, 147 runs (spin-polarised): from 19 s (18 atoms, 128 k-points) to 1.9 min (36 atoms, 64 k-points) on 16 vCPUs (AMD EPYC), summing to 2.6 h.", "Our DFT code, PBEsol+U single point, 4 runs (18 atoms, spin-polarised): from 10 s to 19 s (both of those: 36 k-points) on 4 vCPUs (AMD EPYC), summing to 55 s.", "Our DFT code, PBEsol+U single point (18 atoms, 135 k-points, spin-polarised): 17 s on 16 vCPUs (AMD EPYC).", "Our DFT code, PBEsol+U search for the lowest filling of the orbitals, 2 runs (18 atoms, 2×2×2 k-mesh, spin-polarised, light settings): 11 to 30 s each on 4 vCPUs (AMD EPYC).", "Our DFT code, PBEsol+U relaxation (18 atoms, 36 k-points, spin-polarised, 6 steps): 15 s on 16 vCPUs (AMD EPYC).", "Our DFT code, PBEsol+U single point with band energies, 2 runs (18 atoms, 135 k-points, spin-polarised): 15 s (bands at 23 k-points) and 23 s (bands at 77 k-points) on 16 vCPUs (AMD EPYC).", "Our DFT code, PBEsol+U DFPT permittivity and Born charges with their ground state (18 atoms, 36 k-points, further k-points of its own for the field's response, spin-polarised): 40 s on 16 vCPUs (AMD EPYC).", "phonopy, phonon spectrum and thermal properties from given force constants (18 atoms): 8 s on 4 vCPUs (AMD EPYC).", "phonopy, phonon density of states from given force constants (18 atoms): 4 s on 4 vCPUs (AMD EPYC).", "phonopy, phonon dispersion from given force constants (18 atoms): 2 s on 4 vCPUs (AMD EPYC).", "Together these used 43 vCPU-hours."]}}